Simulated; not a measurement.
{"formula": "Au2InTe4", "space_group": "I4_1/amd", "property": "Bader charges", "method": {"name": "r²SCAN+rVV10, with Bader's analysis of the density", "program": "our DFT code", "known_error": "In our tests on over 100 crystals, our DFT code's and VASP's mean charges of an element differed by 0.01 e in the median, and by about 0.3 e at most, in perchlorates, where our DFT code's match a calculation with all the electrons."}, "notes": ["A Bader charge is not an oxidation state: in a salt it's usually smaller, and in an alloy it also counts how the atoms share the space.", "Our own script averages the atoms' charges, and gives any maximum of the density on a bond between two like atoms of a non-metal or metalloid to those atoms.", "Electrons between the atoms, as in an electride, count as an atom's unless the density has a maximum there.", "The values leave out spin–orbit coupling."], "values": {"mean_charges_e": {"Au": -0.18, "In": 0.72, "Te": -0.09}, "mean_basin_volumes_Å3": {"Au": 24.0, "In": 26.4, "Te": 35.6}}, "structure": {"origin_choice": 2, "cell": {"a": 7.673, "c": 14.734}, "sites": [["Au", "8c", 0, 0, 0], ["In", "4b", 0, 0.25, 0.375], ["Te", "16h", 0, 0.0037, 0.7674]], "relaxed_in": "r²SCAN+rVV10", "starting_structure": "a calculated one from the Alexandria database"}, "ground_state": {"method": "r²SCAN+rVV10", "program": "our DFT code", "energy_above_hull_meV_per_atom": 99, "magnetic_order": "none"}, "run_times": {"this_property": ["Our DFT code, r²SCAN+rVV10 single point with Bader charges (14 atoms, 200 k-points): 9 s on 16 vCPUs (AMD EPYC)."]}}